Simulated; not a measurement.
{"material": "amorphous La₇₇Lu₂₃ oxynitride with 14% N", "nominal_atomic_percent": {"La": 32.06, "Lu": 9.58, "N": 8.17, "O": 50.19}, "how_its_cells_were_made": "The learned potential PET-MAD-S 1.6 cooled 6 melts of about 98 atoms (starting temperature 4000 to 4500 K) at 87 to 99 K/ps, with its pressure corrected to DFT's, to 45% of their starting temperature, and then to 300 K in a few ps. VASP, in r²SCAN+rVV10 without spin, then relaxed each glass's atoms and volume at 0 K. Springs kept the hot anions from pairing. So fast a quench leaves more disorder than a real glass has, and the composition may really crystallise or unmix.", "cell": "Number 5 of 6. One cell's values scatter about the glass's.", "atoms_in_the_cell": {"La": 31, "Lu": 9, "N": 8, "O": 48}, "structure": {"method": "A learned potential's quench, last relaxed in r²SCAN+rVV10 by our DFT code.", "cubic_cell_side_angstrom": 11.749, "positions_angstrom": {"La": [[2.32, 4.07, 7.28], [2.25, 1.19, 9.51], [6.45, 9.39, 5.35], [8.69, 7.97, 7.64], [10.28, 2.53, 8.8], [7.5, 4.9, 10.0], [0.85, 7.18, 1.49], [9.53, 4.14, 1.23], [5.43, 6.34, 6.82], [2.83, 6.59, 10.05], [6.07, 2.11, 7.17], [6.87, 3.71, 3.63], [0.19, 2.05, 3.34], [11.09, 5.8, 9.26], [3.68, 7.31, 3.77], [11.54, 5.38, 4.58], [0.74, 9.47, 9.28], [6.08, 8.62, 10.09], [3.16, 4.06, 3.47], [8.42, 0.38, 1.03], [11.69, 10.52, 2.16], [5.48, 6.32, 1.23], [8.58, 11.3, 8.64], [8.9, 0.25, 5.0], [9.41, 8.31, 11.55], [0.24, 0.2, 6.75], [10.88, 8.89, 5.2], [2.87, 10.57, 4.12], [8.13, 7.2, 3.31], [4.1, 10.34, 7.72], [5.62, 0.59, 10.55]], "Lu": [[6.0, 9.67, 1.63], [1.19, 4.02, 0.16], [8.61, 5.09, 6.22], [1.97, 7.63, 6.63], [4.42, 3.69, 9.93], [3.13, 1.21, 1.45], [11.24, 0.66, 11.32], [3.03, 9.97, 0.28], [5.64, 0.56, 3.53]], "N": [[8.69, 9.98, 6.25], [0.55, 9.38, 6.87], [7.63, 6.97, 5.62], [5.91, 8.2, 3.28], [9.54, 1.11, 7.12], [11.15, 11.22, 4.43], [4.32, 11.13, 2.0], [3.83, 10.92, 10.08]], "O": [[11.43, 2.84, 11.09], [2.9, 8.33, 8.51], [6.86, 10.74, 11.65], [6.41, 2.87, 9.47], [8.22, 9.18, 9.66], [7.26, 7.95, 0.53], [3.92, 2.44, 8.15], [1.52, 0.03, 0.26], [1.57, 8.55, 11.31], [10.43, 6.39, 6.41], [2.8, 5.91, 1.87], [9.18, 4.57, 8.31], [2.01, 9.17, 2.37], [9.43, 5.64, 11.16], [11.54, 4.81, 2.15], [4.15, 5.3, 8.42], [6.3, 0.02, 8.32], [4.59, 2.32, 2.93], [4.57, 8.44, 0.28], [10.44, 8.23, 2.31], [4.83, 11.31, 5.19], [0.73, 5.97, 11.21], [1.8, 0.55, 3.15], [5.23, 5.4, 10.96], [1.22, 3.55, 4.93], [11.7, 11.74, 9.28], [3.21, 5.78, 5.62], [2.37, 0.05, 7.46], [9.24, 4.53, 4.26], [6.91, 1.67, 4.89], [1.34, 6.09, 8.08], [5.95, 8.75, 7.56], [7.3, 11.01, 2.97], [10.64, 1.1, 1.69], [3.9, 2.02, 11.3], [6.6, 4.24, 6.28], [7.91, 2.47, 1.85], [3.66, 8.67, 5.64], [10.65, 7.97, 9.46], [2.32, 4.03, 10.11], [1.87, 2.91, 1.86], [7.65, 5.38, 1.95], [0.66, 2.51, 7.94], [1.0, 7.33, 4.53], [7.01, 6.67, 8.8], [10.3, 10.5, 0.25], [5.13, 5.27, 3.41], [9.16, 1.07, 10.5]]}}, "density": {"method": "The volume that VASP's r²SCAN+rVV10 gave after the learned potential's quench.", "known_error": "It was 4% from the measured density (root mean square) in 45 oxide glasses and dense films.", "g_per_cm3": 6.92}, "thermal_conductivity": {"method": "Calculated by the harmonic theory of Allen and Feldman, in r²SCAN+rVV10 without spin, by our plane-wave PAW DFT code. That relaxed the cell's atoms again at its volume, to 0.003 eV/Å, and found its force constants by perturbation theory, at 500 eV and Γ. They were interpolated to 4×4×4 wavevectors, with the long-ranged forces of the Born charges. A mode's diffusivity sums its couplings to the others by the heat flux, and we gave that sum's delta function a Gaussian's standard deviation of 0.79 meV, which is four spacings of the lower half of the modes. The modes have Bose–Einstein statistics, and the structure is frozen at every temperature. Anharmonicity, the long free paths of sound waves, any electrons' heat and a film's interfaces are left out.", "known_error": "It usually reads low, and it failed its check on films. For about 55 bulk oxide glasses at room temperature, it gave a median 0.8 of the measured value, and 0.65 to 1.1 for eight in ten. About a quarter of those were measured as diffusivities, which we multiplied by our own heat capacities. For 19 oxide and nitride films the median was 0.8 too, but that range was 0.5 to 1.6, and it predicted the changes between one laboratory's films no better than assuming none. In–Zn and In–Ga–Zn oxides read 0.45 to 0.75, and no oxide of Hf or Zr could be checked. Other temperatures are nearly unchecked, and the cold values can be much lower still, as Si₃N₄'s was at 100 K.", "at_300_k_w_per_m_k": 0.737, "along_x_y_and_z_at_300_k_w_per_m_k": [0.731, 0.748, 0.732], "by_temperature_w_per_m_k": {"100 K": 0.454, "150 K": 0.578, "200 K": 0.655, "250 K": 0.705, "300 K": 0.737, "400 K": 0.774, "500 K": 0.793, "600 K": 0.805}}, "dielectric_response": {"method": "Perturbation theory in r²SCAN+rVV10 by our DFT code, on a shifted 2×2×2 mesh, with the ions' part from the harmonic modes at Γ. One soft mode can dominate that part in a cell.", "known_error": "These weren't themselves checked against measurements. In 356 oxide cells both constants were a median 2% above those of a method in VASP, whose static constant erred by about 25% against measured oxides. That one was 1.6 to 1.8 times too high for five of nine films with much La or Zr, and only 0.4 to 0.6 of the four highest measured constants, those of Nb₂O₅, SrTa₂O₆, LaLuO₃ and a bismuth borate.", "electronic_dielectric_constant": 4.84, "static_dielectric_constant": 32.5, "mean_born_charges_e": {"La": 4.04, "Lu": 3.51, "N": -3.3, "O": -2.72}}, "run_times": ["r²SCAN+rVV10 relaxation, perturbation theory with a field and Allen–Feldman sums in our DFT code (96 atoms): 880 s on 16 vCPUs (AMD EPYC)."]}